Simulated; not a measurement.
{"formula": "Ca2Ni4IrSb3", "space_group": "P-4m2", "property": "magnetic ground state among collinear orders", "method": {"name": "r²SCAN", "program": "dft", "known_error": "On metals of V to Ni other than oxides and halides in our tests, it told rightly whether a magnet has a net moment or is an antiferromagnet in 82 of 96, made strong magnets' net moments 14% too large on average, and gave moments to 13 of 22 that have no magnetic order. Its competing phases and elements may have used any of our builds. Put on one zero, their energies agreed within 0.13 meV per atom in nine of ten, but about one magnetic run in fifty ended in another state."}, "notes": ["The moments are spins alone, and a site's is that within a sphere whose radius is about 0.4 of its atom's shortest bond.", "A label such as Ni1 counts that element's sites, in the structure's order.", "The values with spin–orbit coupling rest on a further run, with no atom moved and the spins started along c. All the others leave it out.", "Moments that are too large can reverse the polarisation's sign, as they do in iron.", "In our tests r²SCAN made most magnetic metals' net moments too large, a few by over half. A weak moment can be several times too large, and even a large one may not be real.", "The magnetic orders were compared without spin–orbit coupling, which is strong on Ir, and can change which is lowest."], "caution": "Some of these results are doubtful; see the notes after them.", "structure": {"cell": {"a": 4.22, "c": 10.377}, "sites": [["Ca", "2g", 0, 0.5, 0.2525], ["Ni", "1a", 0, 0, 0], ["Ni", "1b", 0.5, 0.5, 0], ["Ni", "2g", 0, 0.5, 0.6279], ["Ir", "1c", 0.5, 0.5, 0.5], ["Sb", "1d", 0, 0, 0.5], ["Sb", "2g", 0, 0.5, 0.8683]], "relaxed_in": "r²SCAN", "starting_structure": "a calculated one from the Alexandria database"}, "values": {"magnetic_order": "ferromagnetic", "kind_of_order_is_decided_in_this_method": false, "net_moment_μB_per_formula_unit": 1.16, "magnetisation_T": 0.073, "site_moments_μB": {"Ni1": 0.04, "Ni3": 0.36, "Ir": 0.42}, "spin_polarisation_at_fermi_level_percent": -20, "with_spin_orbit": {"sizes_of_spin_moments_μB": {"Ni": {"from": 0.05, "to": 0.38}, "Ir": 0.46}, "net_spin_moment_μB_per_formula_unit": 1.36}, "without_it_on_the_same_k_points": {"sizes_of_spin_moments_μB": {"Ni": {"from": 0.06, "to": 0.43}, "Ir": 0.52}, "net_spin_moment_μB_per_formula_unit": 1.55}, "list_of_orders": [{"order": "parallel spins", "energy_meV_per_magnetic_atom": 0}, {"order": "spins opposed in none of the bridged Ni3–Ni3 pairs at 4.22 Å and all of the Ni3–Ni3 pairs at 8.28 Å", "energy_meV_per_magnetic_atom": 4.4}, {"order": "spins opposed in all of the bridged Ni3–Ni3 pairs at 4.22 Å (0.2 μB on only half of the Ni and 0.2 μB on Ir)", "energy_meV_per_magnetic_atom": 4.4}]}, "ground_state": {"method": "r²SCAN", "program": "dft", "energy_above_hull_meV_per_atom": 80}, "notes_on_the_results": {"notes": ["By their coarse meshes of k-points, the list's energies can be several meV off.", "The polarisation is averaged over about 0.1 eV, and is negative since it favours the minority spin.", "The magnetic order is undecided, since the lowest states are too close to rank with confidence. One of them has opposed spins and no net moment, and the values are for another. DFT often gives a metal weak moments that the real one lacks, so this one's may not be real.", "This is the lowest state found from nine collinear starts. The list's distances and energies, per magnetic atom, are from rougher runs with fewer k-points, on the structure relaxed from parallel spins. With the full k-points, and relaxed only where that promised a gain, the best other state lies 1.9 meV per magnetic atom higher. The list leaves out the state without moments, which lies at +10.1. The atoms that count as magnetic here are half of the Ni and all of the Ir.", "Its states at the Fermi level have no value with spin–orbit coupling, since the ground state and the further runs with it and without it don't all have the same net moment, which may or may not be the coupling's doing."]}}